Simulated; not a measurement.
{"formula": "WCr22C6", "space_group": "Fm-3m", "property": "magnetocrystalline anisotropy and orbital moments", "method": {"name": "r²SCAN with spin–orbit coupling, in the projected form, by second variation, summed by tetrahedra, without the spins' canting", "program": "dft", "known_error": "On 20 ferromagnetic metals in our tests, given their measured structures and orders, it had the measured easy direction for 16 and the anisotropy constant within a factor of two for 10, but another order can reverse its sign. r²SCAN has no unique form for spins that can tilt. On 60 random magnets with small cells, in the DFT code but with smearing, older PAW data and coarser k-meshes, the spin–orbit part in its multicollinear form, which we trust less, differed from the projected form's by a median of 21%, and had the other sign for 6."}, "notes": ["With so heavy an element, second variation can be a third off a self-consistent result.", "The anisotropy is for 0 K, and includes the dipolar energy. We haven't tested the orbital moments against measurements.", "The remaining notes are on the crystal's structure and ground state.", "r²SCAN puts the magnetic metals Cr, Fe and Co too low in energy beside many of their compounds, so one that has been made can seem unstable, most of all where that element is among its competing phases.", "r²SCAN can give a metal moments that are too large, or that the real one lacks, and can choose the wrong order."], "caution": "The crystal's structure or ground state is in some doubt; see the notes after the results.", "structure": {"cell": {"a": 10.724}, "sites": [["W", "4a", 0, 0, 0], ["Cr", "8c", 0.25, 0.25, 0.25], ["Cr", "32f", 0.3825, 0.3825, 0.3825], ["Cr", "48h", 0, 0.1717, 0.1717], ["C", "24e", 0.274, 0, 0]], "relaxed_in": "r²SCAN", "starting_structure": "a calculated one from the Materials Project"}, "values": {"anisotropy_constant_MJ_per_m3": 1.06, "anisotropy_energy_meV_per_magnetic_atom": 0.092, "easy_axis": "[1 −0.26 −0.84]", "hard_axis": "[0.83 −0.03 1]", "direction_is_clear_of_the_k_point_error": true, "orbital_moments_μB": {"spins along [1 −0.26 −0.84]": {"Cr1": -0.013, "Cr2": -0.012, "Cr3": -0.007}, "spins along [0.17 1 −0.11]": {"Cr1": -0.011, "Cr2": -0.011, "Cr3": -0.007}}}, "ground_state": {"method": "r²SCAN", "program": "dft", "energy_above_hull_meV_per_atom": 137, "magnetic_order": "antiferromagnetic"}, "notes_on_the_results": {"notes": ["In the calculated order, spins are opposed in all of the Cr3–Cr3 pairs at 2.38 Å and in all of the Cr1–Cr2 pairs at 2.46 Å. An element's sites are numbered as they come in the structure. The real crystal's pattern can be another.", "Spin–orbit coupling is added to the collinear state by second variation. In r²SCAN the spin moments within atomic spheres are Cr1 ±2.31; Cr2 ±1.82 and ±1.71; Cr3 −1.58 to 1.58 μB.", "The easiest direction is [1 −0.26 −0.84]. Spins along [0.17 1 −0.11] cost 0.092 meV per magnetic atom more, and along [0.83 −0.03 1], the hardest, 0.180. The barrier between the first two is K = 1.06 MJ/m³, to within about 0.02 from the k-points and how they are summed. The order has less symmetry than the crystal, and these directions are for one of its domains.", "In meV per magnetic atom, the energy along [0.17 1 −0.11] less that along [1 −0.26 −0.84] is made of +0.096 from spin–orbit coupling in second variation with smearing, −0.002 from removing the smearing and −0.002 from the dipolar fields between the atoms (without a sample's shape). Half the change in each element's spin–orbit energy is W +0.095, Cr −0.003, C +0.000. That splits what two elements cause together equally between them, and would add up to the first part if second order were exact.", "Orbital moments are means over a site's atoms, projected on orthogonalised (Löwdin) atomic orbitals, in second variation, and positive where parallel to the atom's spin.", "The dipolar part is summed over the spin density of the run without spin–orbit coupling. It leaves out each atom's field on itself, taking an atom to be all the points that lie nearest to it.", "In its projected form, r²SCAN sees the spin density only along the direction that is being tested, so a tilt of the spins away from that direction has no exchange field. Symmetry lets the spins cant when they lie along some of these directions. The projected form leaves out the energy of that canting, which can exceed the whole anisotropy, and reverse its sign.", "The finest k-mesh has 3,375 points. The directions' energies are summed on it by tetrahedra, which have no smearing but converge more slowly with the k-mesh. The density, the spin and orbital moments and the elements' shares have a Gaussian smearing of 0.1 eV. The PAW data and the cutoff, of 528 eV, are the defaults of the DFT code.", "The remaining notes are on the crystal's structure and ground state.", "In its magnetic order, a distortion strains the crystal by up to 0.6% and shifts atoms by up to 0.05 Å, which is averaged out in the structure that is given."]}, "run_times": {"this_property": ["r²SCAN single point (29 atoms, 5×5×5 k-mesh, spin-polarised): 2.4 min on 60 vCPUs (Intel Xeon).", "NumPy and SciPy, dipolar sum over the spin density: 6 s on 60 vCPUs (Intel Xeon).", "r²SCAN single point with force-theorem magnetic anisotropy, continued from the converged state, 2 runs (29 atoms, 5×5×5 k-mesh, spin-polarised): 12 min (10×10×10 k-mesh for the non-self-consistent bands) and 31 min (15×15×15 k-mesh for the non-self-consistent bands) on 60 vCPUs (Intel Xeon).", "Together these used 46 vCPU-hours."]}}